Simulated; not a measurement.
{"formula": "ZrIrPt2", "space_group": "P4/mmm", "property": "optical response and colour of a metal", "method": {"name": "r²SCAN", "program": "dft", "known_error": "In our tests on 21 metals, its reflectance near 633 nm missed the measured one by 4 percentage points in the median, but by 19 to 28 in copper, TiN and AuAl₂, and in an earlier test by 38 in VN."}, "notes": ["The spectrum is that of independent particles, without local fields or spin–orbit coupling. The free electrons' damping isn't calculated, but taken as 0.1 eV. The transitions between bands are smeared by 0.1 eV, and their lifetimes, which would smooth peaks and dips, are left out.", "A reflectance is a flat surface's at normal incidence, and the colour is that of its mirror reflection in daylight. They and ε are means over polarisations. The film is free-standing and has that mean ε, and the sunlight is AM1.5G. The sphere is far smaller than the wavelength, and a value for a range is a mean over photon energy. The dip is the lowest clear local minimum from 390 to 750 nm, and its place is only rough.", "The lowest plasmon is taken as the first energy at which ε₁ rises through zero with an ε₂ under 2, or under 5 if that zero is sharp. The strongest peak of energy loss can lie far higher. Over 8 eV ε₁ often grazes zero, so the plasmon can be many eV wide, and another zero could have counted. Its energy hasn't been tested against measurement."], "structure": {"cell": {"a": 3.966, "c": 4.054}, "sites": [["Zr", "1a", 0, 0, 0], ["Ir", "1c", 0.5, 0.5, 0], ["Pt", "2e", 0, 0.5, 0.5]], "relaxed_in": "r²SCAN", "starting_structure": "a calculated one from the Alexandria database"}, "values": {"unscreened_plasma_energy_of_free_electrons_eV": 4.67, "least_unscreened_plasma_energy_over_polarisations_eV": 4.42, "polarisation_of_plasmon_and_onset": "along c", "lowest_plasmon_eV": 13.03, "interband_onset_eV": null, "reflectance_percent": {"450 nm": 60, "550 nm": 51, "633 nm": 51, "650 nm": 52}, "permittivity_at_633_nm": {"ε1": 10, "ε2": 23}, "dip_in_reflectance": {"wavelength_nm": 600, "reflectance_percent": 49}, "interband_ε2": {"0.5 eV": 17, "0.75 eV": 26, "1 eV": 24, "1.25 eV": 26, "1.5 eV": 25, "2 eV": 21, "3 eV": 31, "5 eV": 11}, "colour_CIELAB": {"L*": 77, "a*": 1, "b*": -7, "C*": 7}, "sunlight_absorbed_by_an_opaque_piece_percent": 44, "daylight_through_a_10_nm_film_percent": 18, "width_of_hyperbolic_range_eV": 0.0, "absorption_of_a_small_sphere_in_water_um2_per_um3": {"400 to 700 nm": 7.2, "700 to 1350 nm": 3.8}, "mean_interband_ε2_from_800_to_2500_nm": 24}, "ground_state": {"method": "r²SCAN", "program": "dft", "energy_above_hull_meV_per_atom": 29, "magnetic_order": "none"}, "notes_on_the_results": {"notes": ["The free electrons' plasma energy is 4.67 eV (4.4 across c and 5.1 along c). The plasmon is given for light polarised along c, where the crystal conducts best. That polarisation's ε₁ first rises through zero at 0.71 eV, but with an ε₂ of 31 that is too damped to count as a plasmon. The lowest zero that is sharp, or has little loss, is the plasmon at 13.03 eV.", "Up to 8 eV, the mean ε₂ of the transitions between bands has local peaks of 28 at 1.7 eV and 36 at 2.8 eV. For light polarised along c, the ε₂ of the transitions between bands is already over 1 at 0.3 eV, the lowest energy that is looked at, so no onset is given. A clear window, in which it stays under 1 just above the plasmon, is looked for only where the plasmon lies under 5 eV.", "At 633 nm, depending on the polarisation, it reflects 53% across c and 48% along c, a contrast of 4 points by the unrounded values.", "Between 0.5 and 5 eV, a small sphere of it in water absorbs with its most prominent peak at 2.00 eV, where its cross-section for each volume is 7.0 μm² per μm³ and ε is 8.9 + 19i for the polarisation that absorbs most. By 5 eV that cross-section has risen further, to 44. The sphere's plasmon needs ε₁ near −3.5 and a small ε₂.", "From 3.64 eV to 3.98 eV, ε₁ is negative for one polarisation and positive for another, and that is the widest of several such stretches. But to count as hyperbolic it has to be larger in size than ε₂ in both, and no such range is 0.05 eV wide. Within that stretch it comes nearest at 3.84 eV, where ε is −7.4 + 20i across c and 2.0 + 20i along c."]}, "run_times": {"this_property": ["r²SCAN single point with independent-particle optics (4 atoms, 896 k-points, 448-point k-mesh for the optics, 73 bands, k·p interpolation between the k-points): 40 s on 4 vCPUs (AMD EPYC)."]}}